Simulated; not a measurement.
{"material": "A free film of rutile (P4₂/mnm) SnO2 with (110) faces, 4 layers of cations thick, in a 2×1 cell, at its crystal's own lattice, with 2 × (NH3 taken up) on each face of the cell", "series": ["A free film of rutile (P4₂/mnm) SnO2 with (110) faces, 4 layers of cations thick, in a 2×1 cell, at its crystal's own lattice, with both faces ended alike. What changes is the ending.", "A free film of a compound in the phase rutile (P4₂/mnm) with (110) faces, 4 layers of cations thick, in a 2×1 cell, at its crystal's own lattice, with 2 × (NH3 taken up) on each face of the cell. What changes is the compound.", "A free film of rutile (P4₂/mnm) SnO2 with (110) faces, 4 layers of cations thick, in a 2×1 cell, at its crystal's own lattice, with n × (NH3 taken up) on each face of the cell. What changes is the number n."], "method": "Plane-wave PAW DFT in VASP 6.6.1, with static nuclei and a 600 eV cutoff, on a neutral periodic film of Sn16O32H12N4 with 14 Å of vacuum and a dipole correction. It was cut from the crystal's r²SCAN+rVV10 structure (indexed on a cell of 4.748, 4.748 and 3.201 Å at 90.0°, 90.0° and 90.0°), with a face of 6.401 × 6.715 Å at 90.0°. Energies are on a 2×2 k-mesh that is shifted off Γ. Levels are on a 3×4 one with Γ, which can miss a band's edge, and so are HSE06's energies, as differences from r²SCAN+rVV10's. One-shot HSE06 is HSE06's energy and levels on r²SCAN+rVV10's orbitals, without self-consistency. There is no vibrational energy, substrate or electrode. The learned potential PET-MAD, with an electrostatic term of ours, relaxed 603 arrangements of a face on 1 cut of the crystal, with the inside held, and then 48 whole films. It also relaxed 8 starts made from the forms that like films take at another thickness or strain, in a smaller cell or in a like compound. With steps from PET-MAD, r²SCAN+rVV10 relaxed 4 structures, and this is the lowest that keeps the phase. The others ended +0.02, +0.02 and +0.05 eV from it. No larger cell was searched, and no other phase unless this film or a like one fell into it. Its cations were cut only as they can be in the face's smallest cell. Every atom was free, with no symmetry. The other functionals' values are single points on that structure and on its crystal's. By our own marks, a film keeps its phase if at most a twentieth of its middle layers' bonds break, as few are new, and as vectors they lie within 0.35 Å of the crystal's on average. A bond that moves by over 1.2 Å counts as broken.", "known_errors": ["r²SCAN+rVV10's adsorption energies of water, with no vibrations, against 10 heats measured on oxides' powders: 39% off on average (our mark is 25%), and 10 are too large in size; the changes between them are 59% off (mark 50%), and 26 of 33 go the right way. This missed our marks.", "r²SCAN+rVV10's adsorption energies of water and ammonia, with no vibrations, against 6 from thermal desorption off single faces of TiO2 and MgO: 24% off on average (our mark is 25%), and 5 are too large in size; the changes between them are 40% off (mark 50%), and 6 of 6 go the right way. This met our marks.", "r²SCAN+rVV10's surface energies with water, against 7 measured on powders: 62% off on average (our mark is 25%), and 0 are too large in size; the changes between them are 92% off (mark 50%), and 13 of 17 go the right way. This missed our marks.", "The crystals' ionisation energies in HSE06, one-shot or self-consistent, against 9 from photoemission on oxides and GaN: 7% off on average (our mark is 10%), and 3 are too large in size; the changes between them are 71% off (mark 50%), and 24 of 27 go the right way. This missed our marks.", "A search with twice the effort, from another seed, found a lower form, by over 0.02 J/m², in 3 of 34 films with an ending or moved ions that keep their phase. The largest gain was 0.09 J/m², or 8% of their mean surface energy.", "The records give the forms so found, but a film with no such start may have missed as much.", "With hydrogen on the faces, the levels depend on which of several nearly tied arrangements is lowest. In 33 of our first 94 watered films with several forms, those within 0.1 eV of each other differed by over 0.5 eV in the vacuum's step, and by up to 1.9 eV, or 30% of an ionisation energy.", "In PBEsol, Quantum ESPRESSO's energies for each area differ from VASP's by 1.1% on average, in 82 of our bare films.", "On average over the 16 of our bare SnO2 films that had both, one-shot HSE06 differs from self-consistent HSE06 by 1.1% in the energy for each area, +0.05 eV (+0.6%) in the ionisation energy and +0.01 eV (+0.5%) in the gap."], "thickness_at_the_crystal's_density_nm": 1.34, "r²SCAN+rVV10_phase": "Of the 60 bonds that its middle has as cut, it has broken 0, and it has made 0 new. As vectors they lie 0.05 Å from the crystal's. The coordination there is 6.0. So it keeps its phase.", "energies": {"about": "The film's energy over that of its crystal and the gases, for the area of its two faces, so it's their mean. The cell takes up 4 NH3, as free molecules at 0 K.", "surface_energy_J_per_m2": {"r²SCAN+rVV10": 0.156, "r²SCAN": 0.086, "PBEsol": -0.043, "LDA": -0.146, "one-shot HSE06": 0.086}, "the_compound's_usual_phase": "rutile (P4₂/mnm)", "the_film's_energy_over_that_phase's_crystal_and_the_gases_meV_per_cation": {"r²SCAN+rVV10": 52.4, "r²SCAN": 28.8, "PBEsol": -14.3, "LDA": -49.0, "one-shot HSE06": 28.7}, "coverage": "4.65 × (NH3 taken up) per nm²", "energy_of_the_change_from_the_bare_film_eV": {"for": "each (NH3 taken up)", "r²SCAN+rVV10": -1.824, "r²SCAN": -1.634, "PBEsol": -1.582, "LDA": -2.002, "one-shot HSE06": -1.515, "methods_agree_on_the_sign": "yes"}}, "r²SCAN+rVV10_stress": {"about": "The film's stress beyond its crystal's, as the mean of its two faces. It's positive where a face would shrink, and x is along the cell's first axis.", "surface_stress_N_per_m": {"xx": 0.3, "yy": -0.46, "xy": -0.11}}, "levels_eV": {"the_top's_vacuum_over_the_bottom's": {"r²SCAN+rVV10": 0.0, "r²SCAN": 0.0, "PBEsol": 0.0, "LDA": 0.0}, "about_the_edges": "Against the vacuum beside each face. The film's own edges are its last filled and first empty levels, wherever in the film they lie. The crystal's edges are those of the bulk, placed by the mean potential at the middle layers' cations, so they leave out surface states and confinement.", "the_film's_own_edges": {"r²SCAN+rVV10": {"top": {"ionisation_energy": 5.6, "electron_affinity": 3.38}, "bottom": {"ionisation_energy": 5.6, "electron_affinity": 3.38}, "gap": 2.21}, "one-shot HSE06": {"top": {"ionisation_energy": 6.48, "electron_affinity": 3.18}, "bottom": {"ionisation_energy": 6.47, "electron_affinity": 3.18}, "gap": 3.29}}, "the_crystal's_edges": {"r²SCAN+rVV10": {"top": {"ionisation_energy": 5.59, "electron_affinity": 3.82}, "bottom": {"ionisation_energy": 5.59, "electron_affinity": 3.81}, "gap": 1.78}, "one-shot HSE06": {"top": {"ionisation_energy": 6.46, "electron_affinity": 3.6}, "bottom": {"ionisation_energy": 6.46, "electron_affinity": 3.6}, "gap": 2.87}}, "change_in_the_crystal's_ionisation_energy_from_the_bare_film_as_the_faces'_mean": {"r²SCAN+rVV10": -2.73, "one-shot HSE06": -2.73, "methods_agree_on_the_sign": "yes"}}, "r²SCAN+rVV10_structure": {"about": "Coordinations are Hoppe's effective ones, with their weighted bond lengths. An anion's charge is Bader's, with its hydrogens'. A face's anions are those down to 1.2 Å under its outer layer of cations.", "space_group_within_0.05_A": "Pc", "its_cut_leaves_two_like_faces": true, "the_crystal": {"coordination": 6.0, "bond_A": 2.061, "bader_charge_e": 2.61, "anions": ["8 O on 3 cations at 2.06 Å, -1.30 e"]}, "layers_of_cations_from_the_top": {"coordination": [6.0, 6.0, 6.0, 6.0], "bond_A": [2.074, 2.061, 2.061, 2.074], "bader_charge_e": [2.55, 2.6, 2.6, 2.55]}, "spacings_between_them_A": [3.363, 3.358, 3.363], "their_changes_from_the_crystal's_percent": [0.2, 0.0, 0.2], "each_face's_anions_and_any_foreign_ones_inside": {"top": ["1 NH2 on 2 cations at 2.18 Å, -0.50 e", "1 NH3 on 1 cation at 2.22 Å, +0.13 e", "1 O on 2 cations at 2.02 Å, -1.28 e", "4 O on 3 cations at 2.06 Å, -1.31 e", "1 OH on 1 cation at 2.07 Å, -0.70 e"], "bottom": ["1 NH2 on 2 cations at 2.18 Å, -0.50 e", "1 NH3 on 1 cation at 2.22 Å, +0.13 e", "1 O on 2 cations at 2.02 Å, -1.28 e", "4 O on 3 cations at 2.06 Å, -1.31 e", "1 OH on 1 cation at 2.07 Å, -0.70 e"]}, "cell_A": [[6.401, 0.0, 0.0], [0.0, 6.715, 0.0], [0.0, 0.0, 29.6]], "fractional_positions": {"H": "0.0648 0.4964 0.7632; 0.4185 0.5387 0.7536; 0.8143 0.4536 0.7495; 0.5071 0.8993 0.7425; 0.9928 0.2729 0.7415; 0.5022 0.1451 0.7366; 0.5020 0.6458 0.2634; 0.9926 0.7739 0.2585; 0.5069 0.3999 0.2575; 0.8140 0.9544 0.2505; 0.4183 0.0391 0.2464; 0.0645 0.9975 0.2368", "N": "0.9682 0.4258 0.7413; 0.5018 0.0119 0.7197; 0.5016 0.5126 0.2803; 0.9679 0.9267 0.2587", "O": "0.5213 0.4573 0.7388; 0.9988 0.0140 0.7150; 0.2491 0.6880 0.6770; 0.7511 0.6898 0.6731; 0.2503 0.3034 0.6673; 0.7480 0.3024 0.6656; 0.4978 0.9871 0.6281; 0.0018 0.9863 0.6255; 0.4979 0.5091 0.6004; 0.0012 0.5079 0.6000; 0.7489 0.1957 0.5580; 0.2500 0.1957 0.5574; 0.7489 0.8068 0.5562; 0.2500 0.8067 0.5555; 0.9985 0.5008 0.5123; 0.5005 0.5007 0.5118; 0.5005 0.0008 0.4883; 0.9984 0.0009 0.4877; 0.2500 0.3069 0.4445; 0.7488 0.3070 0.4438; 0.2500 0.6959 0.4426; 0.7489 0.6959 0.4420; 0.0011 0.0083 0.4000; 0.4978 0.0094 0.3996; 0.0017 0.4867 0.3745; 0.4976 0.4876 0.3719; 0.7479 0.8031 0.3344; 0.2501 0.8042 0.3327; 0.7508 0.1905 0.3269; 0.2489 0.1887 0.3230; 0.9986 0.5147 0.2850; 0.5211 0.9579 0.2612", "Sn": "0.2431 0.9969 0.6722; 0.7569 0.9968 0.6712; 0.5004 0.4952 0.6696; 0.9995 0.4951 0.6684; 0.4993 0.9999 0.5583; 0.9996 0.0001 0.5569; 0.7483 0.5015 0.5562; 0.2507 0.5014 0.5555; 0.2506 0.0017 0.4445; 0.7483 0.0018 0.4438; 0.9995 0.5003 0.4431; 0.4993 0.5001 0.4417; 0.9993 0.9959 0.3316; 0.5002 0.9960 0.3304; 0.7567 0.4976 0.3288; 0.2429 0.4977 0.3279"}}, "run_times": ["a crystal's r²SCAN+rVV10 relaxation in VASP, with steps from PET-MAD (6 atoms): 398 s on 16 vCPUs (AMD EPYC).", "a search of the faces with the learned potential PET-MAD, 5 runs (24 to 64 atoms): 132 to 426 s each on 16 vCPUs (AMD EPYC, Intel Xeon).", "a film's r²SCAN+rVV10 relaxation in VASP, with steps from PET-MAD (24 atoms): 646 s on 16 vCPUs (AMD EPYC).", "a film's r²SCAN+rVV10 relaxation in VASP, with steps from PET-MAD, 5 runs (64 atoms): 974 to 2,183 s each on 32 vCPUs (AMD EPYC, Intel Xeon).", "relaxations with the learned potential PET-MAD, 2 runs (64 atoms): 33 to 69 s each on 8 vCPUs (AMD EPYC, Intel Xeon).", "a film's single points in VASP, in r²SCAN+rVV10, r²SCAN, PBEsol and the LDA, with Bader's charges by critic2 (64 atoms): 1,578 s on 32 vCPUs (AMD EPYC).", "a film's one-shot HSE06 single point in VASP, after one in r²SCAN+rVV10 (64 atoms): 2,709 s on 32 vCPUs (AMD EPYC).", "a crystal's single points in VASP, in r²SCAN+rVV10, r²SCAN, PBEsol and the LDA, with Bader's charges by critic2, 2 runs (6 to 12 atoms): 240 to 449 s each on 8 vCPUs (AMD EPYC).", "a crystal's one-shot HSE06 single point in VASP, after one in r²SCAN+rVV10, 3 runs (6 to 12 atoms): 343 to 900 s each on 16 vCPUs (AMD EPYC, Intel Xeon).", "a crystal's single points in VASP, in r²SCAN+rVV10, r²SCAN, PBEsol and the LDA, with Bader's charges by critic2 (6 atoms): 265 s on 16 vCPUs (Intel Xeon).", "a film's single points in VASP, in r²SCAN+rVV10, r²SCAN, PBEsol and the LDA, with Bader's charges by critic2 (24 atoms): 675 s on 16 vCPUs (AMD EPYC).", "a film's one-shot HSE06 single point in VASP, after one in r²SCAN+rVV10 (24 atoms): 1,050 s on 16 vCPUs (Intel Xeon).", "a molecule's r²SCAN+rVV10 relaxation in VASP, and its single points in the other functionals (4 atoms): 344 s on 16 vCPUs (Intel Xeon)."]}